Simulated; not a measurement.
{"series": "On β-ZrF₄(100) with one added ZrF₄ unit, one Zr atom takes one C₂H₅ after another", "what_changes": "their number", "about": "These values are gathered from the members' own records, and the series may have further members that aren't given here. A pair of members is compared in the methods that have both. The methods disagree on it if two put it in opposite orders, each by more than any stated margin, and it's otherwise too close to tell if one is within that margin. Signs are counted likewise. A percentage is null where the mean size is within the margin. Agreement between methods doesn't show that they're right.", "quantities": [{"quantity": "the energy to take up the last ligand from its acid, in eV", "methods_and_checks": ["A model of a step in thermal atomic layer etching. Materials and reagents are varied systematically, so this pair needn't be a known or workable etch. Each value is the energy of its equation's right side less the left, so a large positive one is a very unfavourable step. What isn't in square brackets is a gas. Each gas is the one written molecule, though some would condense or form dimers, as those of Al and Ga do strongly. Plane-wave PAW DFT, with no zero-point terms. Learned potentials proposed the structures, r²SCAN+rVV10 converged them, and any other method is a single point on those. RPBE has no dispersion term, so can put a state that dispersion binds, as it does a large adsorbed molecule, far too high. This sort missed our check against the temperatures at which chlorosilanes and TiCl₄ begin to etch fluoride powders, which tests only an order. Over 17 cases, the energy of an atom's whole removal from one flat face in r²SCAN+rVV10 put 28 of 38 like pairs (74%) in the measured order, where the mark was 75% and chance gives 50%. Those cases rest on seven slabs, and no other ligand or sort of surface was tested. With two or more ligands on the atom, one search alone can miss a far lower form. "], "members": [{"member": "1", "note": "[surface] + C₂H₆ → [Zr with 1 C₂H₅] + HF. It starts from a rebuilt surface, 0.06 eV below the prepared one in r²SCAN+rVV10, in which the Zr atom has 6 F as neighbours. HSE06-D3(BJ), rev-vdW-DF2 and above all RPBE put the prepared surface below the rebuilt one, which shifts their values wherever only one side is rebuilt.", "r²SCAN+rVV10": 2.15, "HSE06-D3(BJ)": 1.86, "rev-vdW-DF2": 1.94, "ωB97M-V": 2.16}, {"member": "2", "note": "[Zr with 1 C₂H₅] + C₂H₆ → [Zr with 2 C₂H₅] + HF. It starts from a rebuilt surface, 0.06 eV below the prepared one in r²SCAN+rVV10, in which the Zr atom has 6 F as neighbours. HSE06-D3(BJ), rev-vdW-DF2 and above all RPBE put the prepared surface below the rebuilt one, which shifts their values wherever only one side is rebuilt. With 2 C₂H₅, a form with a ligand on a neighbouring atom may lie lower.", "r²SCAN+rVV10": 2.31, "HSE06-D3(BJ)": 2.2, "rev-vdW-DF2": 2.28, "RPBE": 2.63, "ωB97M-V": 2.27}, {"member": "3", "note": "[Zr with 2 C₂H₅] + C₂H₆ → [Zr with 3 C₂H₅] + HF. It starts from a rebuilt surface, 0.06 eV below the prepared one in r²SCAN+rVV10, in which the Zr atom has 6 F as neighbours. HSE06-D3(BJ), rev-vdW-DF2 and above all RPBE put the prepared surface below the rebuilt one, which shifts their values wherever only one side is rebuilt. With 2 C₂H₅, a form with a ligand on a neighbouring atom may lie lower. With 3 C₂H₅, a form with a ligand on a neighbouring atom may lie lower. With 3 C₂H₅, a ligand is mainly bonded to a neighbouring Zr atom.", "r²SCAN+rVV10": 2.68, "HSE06-D3(BJ)": 2.47, "rev-vdW-DF2": 2.58, "ωB97M-V": 2.66}, {"member": "4", "note": "[Zr with 3 C₂H₅] + C₂H₆ → [Zr with 4 C₂H₅] + HF. It starts from a rebuilt surface, 0.06 eV below the prepared one in r²SCAN+rVV10, in which the Zr atom has 6 F as neighbours. HSE06-D3(BJ), rev-vdW-DF2 and above all RPBE put the prepared surface below the rebuilt one, which shifts their values wherever only one side is rebuilt. With 3 C₂H₅, a form with a ligand on a neighbouring atom may lie lower. With 3 C₂H₅, a ligand is mainly bonded to a neighbouring Zr atom. With 4 C₂H₅, a form with a ligand on a neighbouring atom may lie lower. With 4 C₂H₅, the Zr atom has moved 2.1 Å from its place in the rebuilt surface.", "r²SCAN+rVV10": 3.2, "HSE06-D3(BJ)": 3.06, "rev-vdW-DF2": 3.07, "RPBE": 3.28, "ωB97M-V": 3.2}]}, {"quantity": "the energy for the atom to leave with its ligands, in eV", "methods_and_checks": ["A model of a step in thermal atomic layer etching. Materials and reagents are varied systematically, so this pair needn't be a known or workable etch. Each value is the energy of its equation's right side less the left, so a large positive one is a very unfavourable step. What isn't in square brackets is a gas. Each gas is the one written molecule, though some would condense or form dimers, as those of Al and Ga do strongly. Plane-wave PAW DFT, with no zero-point terms. Learned potentials proposed the structures, r²SCAN+rVV10 converged them, and any other method is a single point on those. RPBE has no dispersion term, so can put a state that dispersion binds, as it does a large adsorbed molecule, far too high. This sort missed our check against the temperatures at which chlorosilanes and TiCl₄ begin to etch fluoride powders, which tests only an order. Over 17 cases, the energy of an atom's whole removal from one flat face in r²SCAN+rVV10 put 28 of 38 like pairs (74%) in the measured order, where the mark was 75% and chance gives 50%. Those cases rest on seven slabs, and no other ligand or sort of surface was tested. With two or more ligands on the atom, one search alone can miss a far lower form. "], "members": [{"member": "1", "note": "[Zr with 1 C₂H₅] → [vacancy] + ZrF₃(C₂H₅). It starts from a rebuilt surface, 0.06 eV below the prepared one in r²SCAN+rVV10, in which the Zr atom has 6 F as neighbours. HSE06-D3(BJ), rev-vdW-DF2 and above all RPBE put the prepared surface below the rebuilt one, which shifts their values wherever only one side is rebuilt.", "r²SCAN+rVV10": 2.39, "HSE06-D3(BJ)": 2.01, "rev-vdW-DF2": 1.65, "RPBE": -0.11, "ωB97M-V": 2.37}, {"member": "2", "note": "[Zr with 2 C₂H₅] → [vacancy] + ZrF₂(C₂H₅)₂. It starts from a rebuilt surface, 0.06 eV below the prepared one in r²SCAN+rVV10, in which the Zr atom has 6 F as neighbours. HSE06-D3(BJ), rev-vdW-DF2 and above all RPBE put the prepared surface below the rebuilt one, which shifts their values wherever only one side is rebuilt. With 2 C₂H₅, a form with a ligand on a neighbouring atom may lie lower.", "r²SCAN+rVV10": 2.62, "HSE06-D3(BJ)": 2.27, "rev-vdW-DF2": 1.89, "RPBE": -0.06, "ωB97M-V": 2.62}, {"member": "3", "note": "[Zr with 3 C₂H₅] → [vacancy] + ZrF(C₂H₅)₃. It starts from a rebuilt surface, 0.06 eV below the prepared one in r²SCAN+rVV10, in which the Zr atom has 6 F as neighbours. HSE06-D3(BJ), rev-vdW-DF2 and above all RPBE put the prepared surface below the rebuilt one, which shifts their values wherever only one side is rebuilt. With 3 C₂H₅, a form with a ligand on a neighbouring atom may lie lower. With 3 C₂H₅, a ligand is mainly bonded to a neighbouring Zr atom.", "r²SCAN+rVV10": 2.56, "HSE06-D3(BJ)": 2.29, "rev-vdW-DF2": 1.86, "ωB97M-V": 2.55}, {"member": "4", "note": "[Zr with 4 C₂H₅] → [vacancy] + Zr(C₂H₅)₄. It starts from a rebuilt surface, 0.06 eV below the prepared one in r²SCAN+rVV10, in which the Zr atom has 6 F as neighbours. HSE06-D3(BJ), rev-vdW-DF2 and above all RPBE put the prepared surface below the rebuilt one, which shifts their values wherever only one side is rebuilt. With 4 C₂H₅, a form with a ligand on a neighbouring atom may lie lower. With 4 C₂H₅, the Zr atom has moved 2.1 Å from its place in the rebuilt surface.", "r²SCAN+rVV10": 2.05, "HSE06-D3(BJ)": 1.79, "rev-vdW-DF2": 1.42, "RPBE": -1.0, "ωB97M-V": 2.02}]}, {"quantity": "the energy of the whole removal from this site, in eV", "methods_and_checks": ["A model of a step in thermal atomic layer etching. Materials and reagents are varied systematically, so this pair needn't be a known or workable etch. Each value is the energy of its equation's right side less the left, so a large positive one is a very unfavourable step. What isn't in square brackets is a gas. Each gas is the one written molecule, though some would condense or form dimers, as those of Al and Ga do strongly. Plane-wave PAW DFT, with no zero-point terms. Learned potentials proposed the structures, r²SCAN+rVV10 converged them, and any other method is a single point on those. RPBE has no dispersion term, so can put a state that dispersion binds, as it does a large adsorbed molecule, far too high. This sort missed our check against the temperatures at which chlorosilanes and TiCl₄ begin to etch fluoride powders, which tests only an order. Over 17 cases, the energy of an atom's whole removal from one flat face in r²SCAN+rVV10 put 28 of 38 like pairs (74%) in the measured order, where the mark was 75% and chance gives 50%. Those cases rest on seven slabs, and no other ligand or sort of surface was tested. With two or more ligands on the atom, one search alone can miss a far lower form. "], "members": [{"member": "1", "note": "[surface] + C₂H₆ → [vacancy] + ZrF₃(C₂H₅) + HF. It starts from a rebuilt surface, 0.06 eV below the prepared one in r²SCAN+rVV10, in which the Zr atom has 6 F as neighbours. HSE06-D3(BJ), rev-vdW-DF2 and above all RPBE put the prepared surface below the rebuilt one, which shifts their values wherever only one side is rebuilt.", "r²SCAN+rVV10": 4.54, "HSE06-D3(BJ)": 3.86, "rev-vdW-DF2": 3.59, "ωB97M-V": 4.53}, {"member": "2", "note": "[surface] + 2 C₂H₆ → [vacancy] + ZrF₂(C₂H₅)₂ + 2 HF. It starts from a rebuilt surface, 0.06 eV below the prepared one in r²SCAN+rVV10, in which the Zr atom has 6 F as neighbours. HSE06-D3(BJ), rev-vdW-DF2 and above all RPBE put the prepared surface below the rebuilt one, which shifts their values wherever only one side is rebuilt.", "r²SCAN+rVV10": 7.07, "HSE06-D3(BJ)": 6.33, "rev-vdW-DF2": 6.11, "ωB97M-V": 7.04}, {"member": "3", "note": "[surface] + 3 C₂H₆ → [vacancy] + ZrF(C₂H₅)₃ + 3 HF. It starts from a rebuilt surface, 0.06 eV below the prepared one in r²SCAN+rVV10, in which the Zr atom has 6 F as neighbours. HSE06-D3(BJ), rev-vdW-DF2 and above all RPBE put the prepared surface below the rebuilt one, which shifts their values wherever only one side is rebuilt.", "r²SCAN+rVV10": 9.7, "HSE06-D3(BJ)": 8.82, "rev-vdW-DF2": 8.67, "RPBE": 6.81, "ωB97M-V": 9.64}, {"member": "4", "note": "[surface] + 4 C₂H₆ → [vacancy] + Zr(C₂H₅)₄ + 4 HF. It starts from a rebuilt surface, 0.06 eV below the prepared one in r²SCAN+rVV10, in which the Zr atom has 6 F as neighbours. HSE06-D3(BJ), rev-vdW-DF2 and above all RPBE put the prepared surface below the rebuilt one, which shifts their values wherever only one side is rebuilt.", "r²SCAN+rVV10": 12.39, "HSE06-D3(BJ)": 11.38, "rev-vdW-DF2": 11.3, "RPBE": 9.48, "ωB97M-V": 12.31}]}, {"quantity": "the energy of the whole removal from the bulk crystal, in eV", "methods_and_checks": ["A model of a step in thermal atomic layer etching. Materials and reagents are varied systematically, so this pair needn't be a known or workable etch. Each value is the energy of its equation's right side less the left, so a large positive one is a very unfavourable step. What isn't in square brackets is a gas. Each gas is the one written molecule, though some would condense or form dimers, as those of Al and Ga do strongly. Plane-wave PAW DFT, with no zero-point terms. Learned potentials proposed the structures, r²SCAN+rVV10 converged them, and any other method is a single point on those. RPBE has no dispersion term, so can put a state that dispersion binds, as it does a large adsorbed molecule, far too high. This sort missed our check against the temperatures at which chlorosilanes and TiCl₄ begin to etch fluoride powders, which tests only an order. Over 17 cases, the energy of an atom's whole removal from one flat face in r²SCAN+rVV10 put 28 of 38 like pairs (74%) in the measured order, where the mark was 75% and chance gives 50%. Those cases rest on seven slabs, and no other ligand or sort of surface was tested. With two or more ligands on the atom, one search alone can miss a far lower form. "], "members": [{"member": "1", "note": "[Zr's share of the crystal] + C₂H₆ → ZrF₃(C₂H₅) + HF.", "r²SCAN+rVV10": 5.03, "HSE06-D3(BJ)": 4.61, "rev-vdW-DF2": 4.27, "RPBE": 2.8, "ωB97M-V": 5.03}, {"member": "2", "note": "[Zr's share of the crystal] + 2 C₂H₆ → ZrF₂(C₂H₅)₂ + 2 HF.", "r²SCAN+rVV10": 7.56, "HSE06-D3(BJ)": 7.08, "rev-vdW-DF2": 6.79, "RPBE": 5.47, "ωB97M-V": 7.55}, {"member": "3", "note": "[Zr's share of the crystal] + 3 C₂H₆ → ZrF(C₂H₅)₃ + 3 HF.", "r²SCAN+rVV10": 10.19, "HSE06-D3(BJ)": 9.57, "rev-vdW-DF2": 9.35, "RPBE": 8.05, "ωB97M-V": 10.14}, {"member": "4", "note": "[Zr's share of the crystal] + 4 C₂H₆ → Zr(C₂H₅)₄ + 4 HF.", "r²SCAN+rVV10": 12.89, "HSE06-D3(BJ)": 12.13, "rev-vdW-DF2": 11.98, "RPBE": 10.73, "ωB97M-V": 12.81}], "agreement": {"margin": 0.03, "all methods but RPBE": {"on_each_member's_sign": {"agree": 4, "disagree": 0}, "on_each_pair's_order": {"agree": 6, "disagree": 0}}, "all methods": {"on_each_member's_sign": {"agree": 4, "disagree": 0}, "on_each_pair's_order": {"agree": 6, "disagree": 0}}, "HSE06-D3(BJ) against r²SCAN+rVV10": {"on_each_member's_sign": {"agree": 4, "disagree": 0}, "on_each_pair's_order": {"agree": 6, "disagree": 0}, "mean_difference": -0.57, "mean_absolute_difference_as_percent_of_the_mean_size": 6.4, "mean_absolute_difference_in_changes_between_members_as_percent_of_their_mean_size": 4.4}, "rev-vdW-DF2 against r²SCAN+rVV10": {"on_each_member's_sign": {"agree": 4, "disagree": 0}, "on_each_pair's_order": {"agree": 6, "disagree": 0}, "mean_difference": -0.82, "mean_absolute_difference_as_percent_of_the_mean_size": 9.2, "mean_absolute_difference_in_changes_between_members_as_percent_of_their_mean_size": 2.0}, "ωB97M-V against r²SCAN+rVV10": {"on_each_member's_sign": {"agree": 4, "disagree": 0}, "on_each_pair's_order": {"agree": 6, "disagree": 0}, "mean_difference": -0.035, "mean_absolute_difference_as_percent_of_the_mean_size": 0.4, "mean_absolute_difference_in_changes_between_members_as_percent_of_their_mean_size": 1.1}, "RPBE against r²SCAN+rVV10": {"on_each_member's_sign": {"agree": 4, "disagree": 0}, "on_each_pair's_order": {"agree": 6, "disagree": 0}, "mean_difference": -2.15, "mean_absolute_difference_as_percent_of_the_mean_size": 24.2, "mean_absolute_difference_in_changes_between_members_as_percent_of_their_mean_size": 1.7}}}, {"quantity": "the energy to take up the last ligand from another reagent, in eV", "methods_and_checks": ["A model of a step in thermal atomic layer etching. Materials and reagents are varied systematically, so this pair needn't be a known or workable etch. Each value is the energy of its equation's right side less the left, so a large positive one is a very unfavourable step. What isn't in square brackets is a gas. Each gas is the one written molecule, though some would condense or form dimers, as those of Al and Ga do strongly. Plane-wave PAW DFT, with no zero-point terms. Learned potentials proposed the structures, r²SCAN+rVV10 converged them, and any other method is a single point on those. RPBE has no dispersion term, so can put a state that dispersion binds, as it does a large adsorbed molecule, far too high. This sort missed our check against the temperatures at which chlorosilanes and TiCl₄ begin to etch fluoride powders, which tests only an order. Over 17 cases, the energy of an atom's whole removal from one flat face in r²SCAN+rVV10 put 28 of 38 like pairs (74%) in the measured order, where the mark was 75% and chance gives 50%. Those cases rest on seven slabs, and no other ligand or sort of surface was tested. With two or more ligands on the atom, one search alone can miss a far lower form. "], "members": [{"member": "1", "note": "[surface] + Zn(C₂H₅)₂ → [Zr with 1 C₂H₅] + ZnF(C₂H₅). It starts from a rebuilt surface, 0.06 eV below the prepared one in r²SCAN+rVV10, in which the Zr atom has 6 F as neighbours. HSE06-D3(BJ), rev-vdW-DF2 and above all RPBE put the prepared surface below the rebuilt one, which shifts their values wherever only one side is rebuilt.", "r²SCAN+rVV10": 0.83, "ωB97M-V": 0.9}, {"member": "2", "note": "[Zr with 1 C₂H₅] + Zn(C₂H₅)₂ → [Zr with 2 C₂H₅] + ZnF(C₂H₅). It starts from a rebuilt surface, 0.06 eV below the prepared one in r²SCAN+rVV10, in which the Zr atom has 6 F as neighbours. HSE06-D3(BJ), rev-vdW-DF2 and above all RPBE put the prepared surface below the rebuilt one, which shifts their values wherever only one side is rebuilt. With 2 C₂H₅, a form with a ligand on a neighbouring atom may lie lower.", "r²SCAN+rVV10": 0.99, "HSE06-D3(BJ)": 0.99, "rev-vdW-DF2": 1.02, "RPBE": 1.35, "ωB97M-V": 1.0}, {"member": "3", "note": "[Zr with 2 C₂H₅] + Zn(C₂H₅)₂ → [Zr with 3 C₂H₅] + ZnF(C₂H₅). It starts from a rebuilt surface, 0.06 eV below the prepared one in r²SCAN+rVV10, in which the Zr atom has 6 F as neighbours. HSE06-D3(BJ), rev-vdW-DF2 and above all RPBE put the prepared surface below the rebuilt one, which shifts their values wherever only one side is rebuilt. With 2 C₂H₅, a form with a ligand on a neighbouring atom may lie lower. With 3 C₂H₅, a form with a ligand on a neighbouring atom may lie lower. With 3 C₂H₅, a ligand is mainly bonded to a neighbouring Zr atom.", "r²SCAN+rVV10": 1.36, "HSE06-D3(BJ)": 1.25, "rev-vdW-DF2": 1.31, "ωB97M-V": 1.4}, {"member": "4", "note": "[Zr with 3 C₂H₅] + Zn(C₂H₅)₂ → [Zr with 4 C₂H₅] + ZnF(C₂H₅). It starts from a rebuilt surface, 0.06 eV below the prepared one in r²SCAN+rVV10, in which the Zr atom has 6 F as neighbours. HSE06-D3(BJ), rev-vdW-DF2 and above all RPBE put the prepared surface below the rebuilt one, which shifts their values wherever only one side is rebuilt. With 3 C₂H₅, a form with a ligand on a neighbouring atom may lie lower. With 3 C₂H₅, a ligand is mainly bonded to a neighbouring Zr atom. With 4 C₂H₅, a form with a ligand on a neighbouring atom may lie lower. With 4 C₂H₅, the Zr atom has moved 2.1 Å from its place in the rebuilt surface.", "r²SCAN+rVV10": 1.89, "HSE06-D3(BJ)": 1.85, "rev-vdW-DF2": 1.81, "RPBE": 2.0, "ωB97M-V": 1.94}]}, {"quantity": "the energy of the whole removal from this site by that reagent, in eV", "methods_and_checks": ["A model of a step in thermal atomic layer etching. Materials and reagents are varied systematically, so this pair needn't be a known or workable etch. Each value is the energy of its equation's right side less the left, so a large positive one is a very unfavourable step. What isn't in square brackets is a gas. Each gas is the one written molecule, though some would condense or form dimers, as those of Al and Ga do strongly. Plane-wave PAW DFT, with no zero-point terms. Learned potentials proposed the structures, r²SCAN+rVV10 converged them, and any other method is a single point on those. RPBE has no dispersion term, so can put a state that dispersion binds, as it does a large adsorbed molecule, far too high. This sort missed our check against the temperatures at which chlorosilanes and TiCl₄ begin to etch fluoride powders, which tests only an order. Over 17 cases, the energy of an atom's whole removal from one flat face in r²SCAN+rVV10 put 28 of 38 like pairs (74%) in the measured order, where the mark was 75% and chance gives 50%. Those cases rest on seven slabs, and no other ligand or sort of surface was tested. With two or more ligands on the atom, one search alone can miss a far lower form. "], "members": [{"member": "1", "note": "[surface] + Zn(C₂H₅)₂ → [vacancy] + ZrF₃(C₂H₅) + ZnF(C₂H₅). It starts from a rebuilt surface, 0.06 eV below the prepared one in r²SCAN+rVV10, in which the Zr atom has 6 F as neighbours. HSE06-D3(BJ), rev-vdW-DF2 and above all RPBE put the prepared surface below the rebuilt one, which shifts their values wherever only one side is rebuilt.", "r²SCAN+rVV10": 3.22, "HSE06-D3(BJ)": 2.65, "rev-vdW-DF2": 2.33, "ωB97M-V": 3.27}, {"member": "2", "note": "[surface] + 2 Zn(C₂H₅)₂ → [vacancy] + ZrF₂(C₂H₅)₂ + 2 ZnF(C₂H₅). It starts from a rebuilt surface, 0.06 eV below the prepared one in r²SCAN+rVV10, in which the Zr atom has 6 F as neighbours. HSE06-D3(BJ), rev-vdW-DF2 and above all RPBE put the prepared surface below the rebuilt one, which shifts their values wherever only one side is rebuilt.", "r²SCAN+rVV10": 4.43, "HSE06-D3(BJ)": 3.89, "rev-vdW-DF2": 3.58, "ωB97M-V": 4.52}, {"member": "3", "note": "[surface] + 3 Zn(C₂H₅)₂ → [vacancy] + ZrF(C₂H₅)₃ + 3 ZnF(C₂H₅). It starts from a rebuilt surface, 0.06 eV below the prepared one in r²SCAN+rVV10, in which the Zr atom has 6 F as neighbours. HSE06-D3(BJ), rev-vdW-DF2 and above all RPBE put the prepared surface below the rebuilt one, which shifts their values wherever only one side is rebuilt.", "r²SCAN+rVV10": 5.74, "HSE06-D3(BJ)": 5.16, "rev-vdW-DF2": 4.87, "ωB97M-V": 5.85}, {"member": "4", "note": "[surface] + 4 Zn(C₂H₅)₂ → [vacancy] + Zr(C₂H₅)₄ + 4 ZnF(C₂H₅). It starts from a rebuilt surface, 0.06 eV below the prepared one in r²SCAN+rVV10, in which the Zr atom has 6 F as neighbours. HSE06-D3(BJ), rev-vdW-DF2 and above all RPBE put the prepared surface below the rebuilt one, which shifts their values wherever only one side is rebuilt.", "r²SCAN+rVV10": 7.12, "HSE06-D3(BJ)": 6.51, "rev-vdW-DF2": 6.23, "ωB97M-V": 7.26}]}]}